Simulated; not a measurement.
{"formula": "La4Ga2O9", "space_group": "P2_1/c", "property": "Seebeck coefficient against doping and temperature", "of": {"carriers": "holes"}, "method": {"name": "Boltzmann equation at a constant relaxation time, on HSE06's bands without spin–orbit coupling, as our own script fitted them to its levels and r²SCAN's", "program": "The DFT code and BoltzTraP2 26.3.1", "known_error": "In our only tests with gaps over 1 eV in r²SCAN, on three oxides and TiCoSb, whose gaps reach 2.2 eV, it fell short of all 14 measured coefficients, typically by a third. Those tests were with spin–orbit coupling. Our checks add no k-points between the lines that a note describes, so a value can occasionally be off by several times what they show, above all where many bands cross near an edge, as in a supercell."}, "notes": ["Each mass is that of one parabolic band with as many holes and the same conductivity or Seebeck coefficient.", "The values without an axis are for grains of all orientations side by side. In so low a symmetry the axes are the conductivity's principal ones, which are found anew at each doping and temperature.", "While one sign of carrier conducts, the coefficient depends on how the relaxation time changes with energy, and not on its length. The second set of values has scattering in proportion to the density of states, which in doped crystals missed measurements by more, nearly always falling short, and sometimes had the wrong sign.", "Doping only moves the Fermi level in the static crystal's bands, which is crude at 10²¹ per cm³. Phonon drag and polarons are left out, and whether the crystal can be so doped or so heated isn't calculated.", "The remaining notes are on the crystal's structure and ground state.", "The gap in r²SCAN is typically 20 to 30% too narrow, by our tests."], "caution": "Some of these results are doubtful; see the notes after them.", "structure": {"cell": {"a": 7.985, "b": 11.212, "c": 11.615, "beta": 109.49}, "sites": [["La", "4e", 0.0222, 0.0982, 0.2867], ["La", "4e", 0.1665, 0.6233, 0.5734], ["La", "4e", 0.336, 0.1242, 0.915], ["La", "4e", 0.4745, 0.5847, 0.1915], ["Ga", "4e", 0.1537, 0.1894, 0.6185], ["Ga", "4e", 0.2787, 0.6922, 0.8704], ["O", "4e", 0.0707, 0.0094, 0.8992], ["O", "4e", 0.0659, 0.7479, 0.883], ["O", "4e", 0.1369, 0.2281, 0.4626], ["O", "4e", 0.2039, 0.037, 0.6776], ["O", "4e", 0.2675, 0.7194, 0.2333], ["O", "4e", 0.2769, 0.5365, 0.8237], ["O", "4e", 0.285, 0.2182, 0.2487], ["O", "4e", 0.4246, 0.0017, 0.105], ["O", "4e", 0.4234, 0.7329, 0.0222]], "relaxed_in": "r²SCAN", "starting_structure": "a measured one from the Crystallography Open Database"}, "values": {"net_doping_per_cm3": [1e+18, 1e+19, 1e+20, 1e+21], "seebeck_coefficient_microvolt_per_K": {"300 K": [759, 560, 362, 169], "600 K": [820, 622, 424, 226], "900 K": [855, 657, 458, 260]}, "seebeck_coefficient_with_scattering_by_density_of_states_microvolt_per_K": {"300 K": [707, 509, 314, 142], "600 K": [796, 597, 400, 205], "900 K": [833, 635, 436, 239]}, "seebeck_coefficient_by_axis_microvolt_per_K": {"best conducting": {"300 K": [757, 559, 361, 167], "600 K": [814, 616, 418, 220], "900 K": [850, 652, 453, 255]}, "second": {"300 K": [758, 559, 362, 172], "600 K": [null, null, null, null], "900 K": [null, null, null, null]}, "third": {"300 K": [762, 564, 365, 168], "600 K": [821, 623, 424, 226], "900 K": [855, 656, 458, 259]}}, "conductivity_over_relaxation_time_1e18_per_ohm_m_s": {"300 K": [0.0021, 0.021, 0.21, 1.8], "600 K": [0.0014, 0.014, 0.14, 1.3], "900 K": [0.001, 0.01, 0.1, 0.98]}, "conductivity_over_relaxation_time_by_axis_1e18_per_ohm_m_s": {"best conducting": {"300 K": [0.0026, 0.026, 0.25, 2.2], "600 K": [0.0016, 0.016, 0.16, 1.5], "900 K": [0.0012, 0.012, 0.12, 1.1]}, "second": {"300 K": [0.0021, 0.021, 0.2, 1.7], "600 K": [null, null, null, null], "900 K": [null, null, null, null]}, "third": {"300 K": [0.0018, 0.018, 0.17, 1.5], "600 K": [0.0011, 0.011, 0.11, 1.1], "900 K": [0.00086, 0.0086, 0.085, 0.81]}}, "fermi_level_below_the_valence_band_top_eV": {"300 K": [-0.18, -0.12, -0.06, 0.01], "600 K": [-0.4, -0.29, -0.17, -0.04], "900 K": [-0.65, -0.47, -0.29, -0.11]}, "conductivity_mass_in_electron_masses": {"300 K": [13, 13, 13, 16], "600 K": [20, 20, 21, 22], "900 K": [27, 27, 27, 29]}, "seebeck_mass_in_electron_masses": {"300 K": [7.8, 7.8, 7.8, 7.3], "600 K": [6.3, 6.3, 6.3, 6.0], "900 K": [5.5, 5.5, 5.5, 5.3]}, "highest_power_factor_over_relaxation_time_1e10_W_per_m_K2_s": {"300 K": 5.2, "600 K": 6.5, "900 K": 6.6}, "doping_at_that_power_factor_per_cm3": {"300 K": 8e+20, "600 K": 1e+21, "900 K": 1e+21}, "seebeck_coefficient_at_that_power_factor_microvolt_per_K": {"300 K": 188, "600 K": 226, "900 K": 260}, "gap_of_these_bands_eV": 5.33}, "ground_state": {"method": "r²SCAN", "program": "dft", "energy_above_hull_meV_per_atom": 0, "magnetic_order": "none"}, "notes_on_the_results": {"notes": ["The holes are so heavy that they may hop rather than move in bands, which the calculation assumes.", "The bands are r²SCAN's, corrected by a fit to HSE06's own levels at 33 k-points. Near the edges the fit misses a point that is left out of it by about 3 meV, on average.", "The bands have a gap of 5.33 eV, against a gap of 4.34 eV in r²SCAN. HSE06 places f bands only roughly, so these results would be unreliable if the narrow f bands of La lay near a band edge, which this calculation doesn't tell.", "Within 0.3 eV of their top, the valence bands have maxima at Γ (one valley), at a point near k = (0.27, 0, −0.17) (2 valleys, 0.02 eV lower), at Γ (one valley, 0.07 eV lower), at the zone-boundary point k = (0, 0.5, 0) (one valley, 0.08 eV lower) and further off at other points. Here k is in the reciprocal axes of the conventional cell. Valleys with a barrier of under 15 meV between them count as one. Where two bands cross, the interpolation can make the crossing look like a valley.", "These bands leave out spin–orbit coupling, which in so large a cell could need more than the 108 GiB of memory that we gave a run. It would change the coefficient wherever it splits or moves a band's edge. In the DFT code's r²SCAN, the bands have a gap of 4.33 eV with it, and a gap of 4.34 eV without.", "The sums count the calculated bands' states within 1.2 eV of the band edges, with BoltzTraP2's limit on the Fermi function's argument (fd._FD_XMAX) set to 60. For the second set, our script finds the mean squared velocity at each energy in bins of 0.005 meV, on up to eight randomly shifted k-meshes.", "BoltzTraP2 interpolated the bands from 333 k-points that symmetry leaves distinct, and misses further points near the edges by about 3 meV. The crystal's lattice planes lie up to 11.2 Å apart, so each k-point near a band edge was put on a line of 16 across the zone, at right angles to those planes. As a check, the sums were repeated with lines of half as many, and with a Fourier series that is smoother from one line to the next, each time with other random shifts. That changes the given tables of Seebeck coefficients and conductivities by 5% or less, with a coefficient's size taken as at least 86 μV/K and at most 500. Any that it changes by over 5%, or doesn't give, is null, as is an axis's coefficient wherever its conductivity is. So is any mass or power factor that rests on one, or itself changes by over 10%, or whose best doping isn't settled.", "The highest power factor is sought among the dopings of 10¹⁷ to 10²¹ per cm³ that give the coefficient the carriers' own sign, and leave the Fermi level within 0.5 eV of the gap. At 600 and 900 K it is still rising at one of those limits."]}, "run_times": {"this_property": ["r²SCAN single point with band energies, 6 runs (60 atoms, 12 k-points): from 14 s (bands at 3 k-points) to 82 s (bands at 38 k-points) on 16 vCPUs (AMD EPYC), summing to 3.4 min.", "Gaussian-process model of a hybrid's correction to the bands, 3 runs: 1 to 2 s each on 4 vCPUs (AMD EPYC), summing to 4 s.", "HSE06 single point with band energies, 5 runs (60 atoms, 4 k-points, bands at 6 k-points, light settings): 32 to 51 s each on 32 vCPUs (AMD EPYC), summing to 3.6 min.", "r²SCAN single point with band energies, 5 runs (60 atoms, 12 k-points): from 71 s to 1.9 min (both of those: bands at 54 k-points) on 16 vCPUs (Intel Xeon), summing to 7.3 min.", "BoltzTraP2, band interpolation and Boltzmann transport, 3 runs (60 atoms, 60 bands): from 26 s (183 irreducible k-points) to 36 s (333 irreducible k-points) on 4 vCPUs (AMD EPYC), summing to 93 s.", "BoltzTraP2, band interpolation and search for valleys (60 atoms, 60 bands, 70 irreducible k-points): 3 s on 4 vCPUs (AMD EPYC).", "Together these used 4.9 vCPU-hours."]}}